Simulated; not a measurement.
{"formula": "La2Ta3Si4", "space_group": "P2_1/c", "property": "optical response and colour of a metal", "method": {"name": "r²SCAN", "program": "dft", "known_error": "In our tests on 21 metals, its reflectance near 633 nm missed the measured one by 4 percentage points in the median, but by 19 to 28 in copper, TiN and AuAl₂, and in an earlier test by 38 in VN."}, "notes": ["The spectrum is that of independent particles, without local fields or spin–orbit coupling. The free electrons' damping isn't calculated, but taken as 0.1 eV. The transitions between bands are smeared by 0.1 eV, and their lifetimes, which would smooth peaks and dips, are left out.", "A reflectance is a flat surface's at normal incidence, and the colour is that of its mirror reflection in daylight. They and ε are means over polarisations. The film is free-standing and has that mean ε, and the sunlight is AM1.5G. The sphere is far smaller than the wavelength, and a value for a range is a mean over photon energy.", "r²SCAN misplaces the f levels of La, so the transitions from or to them are unreliable.", "The lowest plasmon is taken as the first energy at which ε₁ rises through zero with an ε₂ under 2, or under 5 if that zero is sharp. The strongest peak of energy loss can lie far higher. Over 8 eV ε₁ often grazes zero, so the plasmon can be many eV wide, and another zero could have counted. Its energy hasn't been tested against measurement."], "structure": {"cell": {"a": 7.192, "b": 7.183, "c": 7.083, "beta": 108.86}, "sites": [["La", "4e", 0.3201, 0.1636, 0.4374], ["Ta", "2a", 0, 0, 0], ["Ta", "4e", 0.2351, 0.6725, 0.2505], ["Si", "4e", 0.0035, 0.1275, 0.6277], ["Si", "4e", 0.4037, 0.5453, 0.6199]], "relaxed_in": "r²SCAN", "starting_structure": "a guess, made by putting other elements into a known structure and scaling its cell"}, "values": {"unscreened_plasma_energy_of_free_electrons_eV": 2.28, "least_unscreened_plasma_energy_over_polarisations_eV": 1.94, "polarisation_of_plasmon_and_onset": "in the direction in which the crystal conducts best", "lowest_plasmon_eV": 15.85, "interband_onset_eV": null, "reflectance_percent": {"450 nm": 47, "550 nm": 49, "633 nm": 50, "650 nm": 51}, "permittivity_at_633_nm": {"ε1": 4.5, "ε2": 19}, "interband_ε2": {"0.5 eV": 44, "0.75 eV": 40, "1 eV": 34, "1.25 eV": 27, "1.5 eV": 25, "2 eV": 19, "3 eV": 15, "5 eV": 11}, "colour_CIELAB": {"L*": 75, "a*": 0, "b*": 2, "C*": 2}, "sunlight_absorbed_by_an_opaque_piece_percent": 47, "daylight_through_a_10_nm_film_percent": 24, "width_of_hyperbolic_range_eV": 0.0, "absorption_of_a_small_sphere_in_water_um2_per_um3": {"400 to 700 nm": 13, "700 to 1350 nm": 4.7}, "mean_interband_ε2_from_800_to_2500_nm": 33}, "ground_state": {"method": "r²SCAN", "program": "dft", "energy_above_hull_meV_per_atom": 100, "magnetic_order": "none"}, "notes_on_the_results": {"notes": ["The free electrons' plasma energy is 2.28 eV (2.5 at 29° from a, 2.4 along b and 1.9 at 47° from c). The plasmon is given for light polarised in the direction in which the crystal conducts best. That polarisation's ε₁ first rises through zero at 0.43 eV, but with an ε₂ of 58 that is too damped to count as a plasmon. The lowest zero that is sharp, or has little loss, is the plasmon at 15.85 eV.", "For light polarised in the direction in which the crystal conducts best, the ε₂ of the transitions between bands is already over 1 at 0.3 eV, the lowest energy that is looked at, so no onset is given. A clear window, in which it stays under 1 just above the plasmon, is looked for only where the plasmon lies under 5 eV.", "The absorption of a small sphere of it in water has no strong, clear peak between 0.5 and 5 eV, but rises to 45 μm² per μm³ by 5 eV. The sphere's plasmon needs ε₁ near −3.5 and a small ε₂.", "From 4.60 eV to 5.34 eV, ε₁ is negative for one polarisation and positive for another, and that is the widest of several such stretches. But to count as hyperbolic it has to be larger in size than ε₂ in both, and no such range is 0.05 eV wide. Within that stretch it comes nearest at 5.20 eV, where ε is −1.3 + 11i nearly perpendicular to the ab plane and 0.49 + 10i at 6° from a."]}, "run_times": {"this_property": ["r²SCAN single point with independent-particle optics (18 atoms, 180 k-points, 45-point k-mesh for the optics, 256 bands, k·p interpolation between the k-points): 60 s on 16 vCPUs (AMD EPYC)."]}}